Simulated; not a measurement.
{"formula": "SrLaPSe", "space_group": "R3m", "property": "electronic permittivity and Born charges", "method": {"name": "HSE06 perturbation theory, with the ions held, on the structure from r²SCAN+rVV10", "program": "dft", "known_error": "In our tests of HSE06 on 19 crystals without moments, the electronic permittivity was typically 2% from the measured one, and at worst 35% too low."}, "notes": ["The indices and the reflectance, at normal incidence, hold well below the gap and above the vibrations, and the polarisability is by Clausius and Mossotti's relation. A single permittivity is a mean over directions, and the single index and the reflectance follow from the mean electronic permittivity. The principal indices are listed lowest first, and the birefringence is their spread.", "Tensors have x along a and y in the plane of a and b, and a Born tensor is that of the atom at its site's listed position, with a row for each direction of the field.", "The structure's stability wasn't tested in HSE06.", "The remaining notes are on the crystal's structure and ground state.", "The gap in r²SCAN+rVV10 is typically 20 to 30% too narrow, by our tests."], "caution": "Some of these results are doubtful; see the notes after them.", "values": {"electronic_permittivity": 7.07, "refractive_index": 2.66, "principal_refractive_indices": [2.548, 2.713, 2.713], "birefringence": 0.165, "reflectance_below_the_gap": 0.206, "electronic_polarisability_Å3_per_formula_unit": 18.7, "electronic_permittivity_tensor": [[7.36, 0, 0], [0, 7.36, 0], [0, 0, 6.49]], "born_charges_e": [{"site": "Sr", "mean": 2.49, "tensor": [[2.27, 0, 0], [0, 2.27, 0], [0, 0, 2.94]]}, {"site": "La", "mean": 3.82, "tensor": [[4.33, 0, 0], [0, 4.33, 0], [0, 0, 2.8]]}, {"site": "P", "mean": -3.55, "tensor": [[-3.87, 0, 0], [0, -3.87, 0], [0, 0, -2.91]]}, {"site": "Se", "mean": -2.77, "tensor": [[-2.73, 0, 0], [0, -2.73, 0], [0, 0, -2.83]]}]}, "structure": {"cell": {"a": 4.346, "c": 21.43}, "sites": [["Sr", "3a", 0, 0, 0], ["La", "3a", 0, 0, 0.4901], ["P", "3a", 0, 0, 0.7523], ["Se", "3a", 0, 0, 0.2444]], "relaxed_in": "r²SCAN+rVV10", "starting_structure": "a calculated one from the Alexandria database"}, "ground_state": {"method": "r²SCAN+rVV10", "program": "dft", "energy_above_hull_meV_per_atom": 65, "magnetic_order": "none"}, "notes_on_the_results": {"notes": ["Those differ slightly, which adds to the error of any difference between the runs, and can by itself fail a check.", "The field's k-mesh was a little too coarse. So HSE06's response is corrected by two thirds of the change that r²SCAN shows from that mesh to a converged one, since HSE06's electronic permittivity changed by about that share in our tests. Uncorrected, the mean electronic permittivity is 6.88.", "Where the gap without exact exchange is narrow or closed, as it is here, HSE06's electronic permittivity can be far off."]}, "run_times": {"this_property": ["HSE06 single point (4 atoms, 64 k-points): 7 s on 16 vCPUs (AMD EPYC).", "HSE06 DFPT permittivity and Born charges with their ground state (4 atoms, 64 k-points): 2.3 min on 16 vCPUs (AMD EPYC).", "r²SCAN DFPT permittivity and Born charges with their ground state (4 atoms, 64 k-points): 41 s on 4 vCPUs (Intel Xeon).", "r²SCAN DFPT permittivity and Born charges with their ground state (4 atoms, 196 k-points, further k-points of its own for the field's response): 64 s on 4 vCPUs (Intel Xeon).", "Together these used 46 vCPU-minutes."]}}